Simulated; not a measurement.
{"material": "AlN with Zn on 25% of the cation sites and Zr on 25% of the cation sites, stress-free", "wanted": "its permittivity, stiffness and piezoelectric constants", "series": ["AlN with 12 X on cation sites and 12 Zr on cation sites, in a cell of 48 formula units, stress-free: the element X changes", "AlN with 12 Zn on cation sites and 12 X on cation sites, in a cell of 48 formula units, stress-free: the element X changes", "AlN with n Zn on cation sites and n Zr on cation sites, in a cell of 48 formula units, stress-free: the number n changes"], "method": "Plane-wave PAW DFT in our DFT code, at 0 K, in a neutral periodic cell of 48 formula units, Al24Zn12Zr12N48, with a smooth cutoff centred at 570 eV (510 in HSE06). Structures were searched with the learned potential PET-MAD, and relaxed on the forces of r²SCAN+rVV10. The cations are in one fixed quasi-random arrangement. The cell's a and c are relaxed, and it keeps its hexagonal shape. Values in r²SCAN, PBEsol, LDA and HSE06 are each relaxed again in that functional, on its own lattice. Gaps are between the last filled and the first empty level on four k-points that include Γ, after a search for lower electronic states. Optical permittivities and Born charges are by perturbation theory, on k-points that our DFT code refines. The ions' harmonic response, the stiffness and the Berry phases are by finite differences on the k-point (¼, ¼, ¼), and in HSE06 on those four points.", "definitions": "Permittivities are relative and at fixed strain, stiffnesses are at fixed field, and piezoelectric constants are the proper ones. All are those of one domain, with no part from moving walls, hopping defects or a change of phase. Axis 3 is c, from a cation to the anion that it bonds along c, and the tensors are averaged about it. d33f = e33/C33 and e31f = e31 − e33·C13/C33 are a clamped film's, kt² = e33²/(e33² + ε₀·ε33·C33), and the sound speed is the longitudinal one at open circuit. The effective polar frequency is that at which one vibration with all the Born charges' strength would give the ions' part of the permittivity. The shifts are means along axis 3, for a field or a strain along it, and linearity is tested only there. Coordinations are Hoppe's effective ones.", "known_errors": ["Mean errors of r²SCAN+rVV10 against measurements at room temperature, with marks that were set beforehand: undoped wurtzites' stiffness, 5% on 15 values (mark 10%); undoped wurtzites' piezoelectric constants, 17% on 6 values (mark 20%); undoped wurtzites' static permittivity, 8% on 5 values (mark 15%); AlScN's stiffness, 5% on 14 values (mark 10%) and 8% on 6 changes with doping (mark 50%); AlScN's piezoelectric constants e, 10% on 11 values (mark 20%) and 22% on 2 changes with doping (mark 50%); AlScN's piezoelectric constants d, 13% on 7 values (mark 30%); d33 in wurtzite alloys other than AlScN, 57% on 4 values (mark 30%), which misses; their gain in d33, 37% on 6 changes with doping (mark 50%); AlN alloys' coupling, 36% on 7 values (mark 30%) and 65% on 2 changes with doping (mark 50%), which misses; AlN alloys' sound speed, 6% on 5 values (mark 7%) and 20% on 3 changes with doping (mark 50%); AlN alloys' static permittivity, 19% on 8 values (mark 20%); wurtzites' optical permittivity, 12% on 11 values (mark 10%) and 37% on 5 changes with doping (mark 50%), which misses.", "For AlN and its alloys alone, the sizes were off by these amounts: static permittivity −35 to +15% (9 values); constants e −13 to +24% (14 values); constants d −22 to +28% (9 values); coupling −4 to +94% (7 values); stiffness −16 to +14% (19 values); optical permittivity −6 to −3% (3 values).", "Most alloys' measured values are films' or resonators', and laboratories differ by up to about half, so that error may not all be the method's. Strained films, GaN's piezoelectric constants and hosts other than AlN, GaN and ZnO weren't checked against measurements.", "Against denser k-meshes, in three alloys, the semilocal permittivities, stiffnesses and e33 moved by 0.2% at most, and the shears' e by under 2%.", "In 8 polar cells VASP, along our DFT code's patterns of shifts, differed on average by 12.6% in the ions' part of ε33, 1.2% in e33 and 0.3% in C33.", "In 12 nitride alloys, the standard deviation between two or three quasi-random arrangements was 0 to 8% in e33, 1 to 12% in d33f and 0 to 5% in ε33."], "phases": {"wurtzite": {"static_permittivity_33": {"r²SCAN+rVV10": 18.14, "r²SCAN": 18.51, "PBEsol": 19.66, "LDA": 18.84, "HSE06": 18.16}, "static_permittivity_11": {"r²SCAN+rVV10": 11.14, "r²SCAN": 11.19, "PBEsol": 11.79, "LDA": 11.54, "HSE06": 10.87}, "optical_permittivity_33": {"r²SCAN+rVV10": 5.93, "r²SCAN": 5.89, "PBEsol": 6.58, "LDA": 6.52, "HSE06": 5.52}, "optical_permittivity_11": {"r²SCAN+rVV10": 5.73, "r²SCAN": 5.69, "PBEsol": 6.3, "LDA": 6.26, "HSE06": 5.34}, "e33_C_per_m2": {"r²SCAN+rVV10": 2.74, "r²SCAN": 2.66, "PBEsol": 2.88, "LDA": 2.92, "HSE06": 2.75}, "e31_C_per_m2": {"r²SCAN+rVV10": -0.59, "r²SCAN": -0.55, "PBEsol": -0.6, "LDA": -0.66, "HSE06": -0.54}, "e15_C_per_m2": {"r²SCAN+rVV10": -0.3, "r²SCAN": -0.28, "PBEsol": -0.31, "LDA": -0.33, "HSE06": -0.27}, "d33_pm_per_V": {"r²SCAN+rVV10": 23.2, "r²SCAN": 22.3, "PBEsol": 28.2, "LDA": 26.7, "HSE06": 24.5}, "d31_pm_per_V": {"r²SCAN+rVV10": -8.4, "r²SCAN": -8.0, "PBEsol": -10.2, "LDA": -9.9, "HSE06": -8.5}, "d15_pm_per_V": {"r²SCAN+rVV10": -3.6, "r²SCAN": -3.3, "PBEsol": -3.9, "LDA": -4.0, "HSE06": -3.1}, "d33f_pm_per_V": {"r²SCAN+rVV10": 13.12, "r²SCAN": 12.92, "PBEsol": 15.07, "LDA": 14.05, "HSE06": 13.92}, "e31f_C_per_m2": {"r²SCAN+rVV10": -2.24, "r²SCAN": -2.13, "PBEsol": -2.46, "LDA": -2.53, "HSE06": -2.25}, "thickness_coupling_kt2_percent": {"r²SCAN+rVV10": 18.3, "r²SCAN": 17.4, "PBEsol": 19.9, "LDA": 19.7, "HSE06": 19.2}, "C33_GPa": {"r²SCAN+rVV10": 209, "r²SCAN": 206, "PBEsol": 191, "LDA": 208, "HSE06": 198}, "C11_GPa": {"r²SCAN+rVV10": 276, "r²SCAN": 274, "PBEsol": 263, "LDA": 277, "HSE06": 277}, "C12_GPa": {"r²SCAN+rVV10": 142, "r²SCAN": 137, "PBEsol": 139, "LDA": 149, "HSE06": 139}, "C13_GPa": {"r²SCAN+rVV10": 126, "r²SCAN": 122, "PBEsol": 123, "LDA": 133, "HSE06": 122}, "C44_GPa": {"r²SCAN+rVV10": 84, "r²SCAN": 84, "PBEsol": 79, "LDA": 82, "HSE06": 87}, "sound_speed_along_c_km_per_s": {"r²SCAN+rVV10": 7.4, "r²SCAN": 7.33, "PBEsol": 7.14, "LDA": 7.34, "HSE06": 7.25}, "gap_eV": {"r²SCAN+rVV10": 1.98, "r²SCAN": 2.01, "PBEsol": 1.67, "LDA": 1.63, "HSE06": 2.87}, "lattice_constants_A": {"r²SCAN+rVV10": [3.287, 5.063], "r²SCAN": [3.292, 5.08], "PBEsol": [3.291, 5.044], "LDA": [3.265, 4.993], "HSE06": [3.295, 5.061]}, "what_explains_them_in_r²SCAN+rVV10": {"c_over_a": 1.54, "mean_u": 0.3939, "least_and_most_buckling_of_a_column_A": [0.3, 0.67], "volume_per_cation_site_A3": 23.7, "density_g_per_cm3": 4.671, "by_element": {"Al": {"coordination": 3.9, "bond_A": 1.901, "bader_charge_e": 2.49, "born_charge_11_33_e": [2.7, 2.81], "shift_against_N_pm_per_MV_per_cm": 0.33, "shift_against_N_pm_per_percent_of_strain": 1.01}, "Zn": {"coordination": 3.8, "bond_A": 2.038, "bader_charge_e": 1.09, "born_charge_11_33_e": [1.89, 1.99], "shift_against_N_pm_per_MV_per_cm": 0.5, "shift_against_N_pm_per_percent_of_strain": 1.17}, "Zr": {"coordination": 4.0, "bond_A": 2.074, "bader_charge_e": 2.3, "born_charge_11_33_e": [3.95, 4.42], "shift_against_N_pm_per_MV_per_cm": 0.76, "shift_against_N_pm_per_percent_of_strain": 2.76}, "N": {"coordination": 3.8, "bond_A": 1.966, "bader_charge_e": -2.09, "born_charge_11_33_e": [-2.81, -3.01]}}, "largest_shear_stress_that_the_held_shape_leaves_GPa": 0.7, "effective_polar_frequency_11_33_per_cm": [547, 388], "ions'_part_of_the_permittivity_33": {"linear": 12.21, "between fields of ±1 MV/cm": 12.23}, "with_the_ions_clamped": {"e33_C_per_m2": -0.65, "C33_GPa": 378}, "ions'_part_of_e33_C_per_m2": {"linear": 3.39, "between strains of ±0.5%": 3.4}}}}, "changes": {"from": "AlN, stress-free", "the wurtzite phase's static permittivity along c": {"r²SCAN+rVV10": 8.99, "r²SCAN": 9.34, "PBEsol": 9.87, "LDA": 9.31, "HSE06": 9.01, "methods_agree_on_the_sign": "yes"}, "the wurtzite phase's e33, in C/m²": {"r²SCAN+rVV10": 1.23, "r²SCAN": 1.2, "PBEsol": 1.29, "LDA": 1.28, "HSE06": 1.22, "methods_agree_on_the_sign": "yes"}, "the wurtzite phase's d33 with its plane clamped, in pm/V": {"r²SCAN+rVV10": 9.2, "r²SCAN": 9.11, "PBEsol": 10.59, "LDA": 9.62, "HSE06": 9.9, "methods_agree_on_the_sign": "yes"}, "the wurtzite phase's thickness coupling kt², in %": {"r²SCAN+rVV10": 11.5, "r²SCAN": 11.0, "PBEsol": 12.3, "LDA": 11.8, "HSE06": 12.1, "methods_agree_on_the_sign": "yes"}, "the wurtzite phase's C33, in GPa": {"r²SCAN+rVV10": -175, "r²SCAN": -178, "PBEsol": -163, "LDA": -163, "HSE06": -183, "methods_agree_on_the_sign": "yes"}}, "r²SCAN+rVV10_structure_of_the_wurtzite_phase": {"cell_A": [[9.862, 0.0, 0.0], [0.0, 11.388, 0.0], [0.0, 0.0, 10.127]], "fractional_positions": {"Al": "0.9960 0.0128 0.0095; 0.1626 0.2425 0.0006; 0.9975 0.0109 0.5021; 0.1586 0.2478 0.5045; 0.0026 0.1729 0.7514; 0.1688 0.4070 0.7465; 0.9986 0.6676 0.2595; 0.9948 0.4942 0.5156; 0.9923 0.6573 0.7463; 0.3290 0.1706 0.2542; 0.5042 0.4048 0.2525; 0.5026 0.2462 0.5140; 0.5011 0.9245 0.2550; 0.4997 0.9371 0.7539; 0.8368 0.2439 0.9895; 0.6719 0.0022 0.5012; 0.8370 0.2453 0.5125; 0.6718 0.1676 0.7491; 0.8280 0.4104 0.7490; 0.6650 0.4922 0.9954; 0.8420 0.9172 0.2610; 0.6722 0.4918 0.5119; 0.8341 0.7456 0.4999; 0.6813 0.6551 0.7597", "Zn": "0.0111 0.1613 0.2552; 0.1646 0.4020 0.2523; 0.1648 0.9343 0.2497; 0.1714 0.9381 0.7543; 0.3312 0.0083 0.0121; 0.3279 0.0164 0.4957; 0.3264 0.1605 0.7417; 0.4997 0.4180 0.7466; 0.3297 0.4865 0.0066; 0.3246 0.6553 0.7593; 0.6761 0.9981 0.0029; 0.8342 0.7581 0.0072", "Zr": "0.0014 0.4944 0.9866; 0.1484 0.7672 0.9815; 0.1606 0.7620 0.5114; 0.4932 0.2490 0.9714; 0.5050 0.7592 0.9669; 0.3277 0.6674 0.2196; 0.3311 0.4871 0.4831; 0.5051 0.7565 0.5197; 0.6680 0.1589 0.2425; 0.8411 0.4100 0.2544; 0.6701 0.6672 0.2387; 0.8383 0.9164 0.7456", "N": "0.9853 0.9986 0.1922; 0.1736 0.2425 0.1845; 0.9943 0.1702 0.4540; 0.1444 0.4112 0.4538; 0.9964 0.0172 0.6881; 0.1547 0.2533 0.6884; 0.9977 0.1708 0.9400; 0.1689 0.4018 0.9342; 0.9995 0.5126 0.1922; 0.1464 0.7484 0.1943; 0.9902 0.6564 0.4492; 0.1499 0.9270 0.4509; 0.9966 0.4933 0.7057; 0.1515 0.7458 0.7153; 0.9854 0.6634 0.9295; 0.1538 0.9389 0.9524; 0.3487 0.0097 0.2137; 0.4936 0.2503 0.1892; 0.3331 0.1931 0.4422; 0.5240 0.4052 0.4423; 0.3435 0.9901 0.6851; 0.5129 0.2450 0.6999; 0.3167 0.1701 0.9410; 0.5040 0.4269 0.9477; 0.3452 0.4902 0.2275; 0.5048 0.7664 0.1866; 0.3356 0.6735 0.4394; 0.5209 0.9167 0.4412; 0.3212 0.4945 0.6851; 0.5191 0.7526 0.7286; 0.3253 0.6665 0.9803; 0.5024 0.9322 0.9361; 0.6735 0.9835 0.2072; 0.8364 0.2481 0.1776; 0.6721 0.1660 0.4510; 0.8344 0.4116 0.4604; 0.6621 0.0077 0.6881; 0.8333 0.2502 0.6982; 0.6806 0.1658 0.9388; 0.8210 0.4063 0.9408; 0.6617 0.4883 0.1878; 0.8447 0.7546 0.2129; 0.6732 0.6567 0.4477; 0.8358 0.9136 0.4566; 0.6787 0.5025 0.6944; 0.8336 0.7346 0.6865; 0.6785 0.6523 0.9510; 0.8487 0.9214 0.9434"}}, "run_times": ["one phase's search with PET-MAD, and its r²SCAN+rVV10 relaxations in our DFT code, 2 runs (96 atoms): 167 to 285 s each on 8 vCPUs (AMD EPYC).", "r²SCAN+rVV10 relaxations and responses to fields and strains, for 1 phase, in our DFT code (96 atoms): 983 s on 16 vCPUs (AMD EPYC).", "the phases relaxed again in r²SCAN, in our DFT code, with steps from PET-MAD (96 atoms): 38 s on 8 vCPUs (AMD EPYC).", "r²SCAN relaxations and responses to fields and strains, for 1 phase, in our DFT code (96 atoms): 930 s on 16 vCPUs (AMD EPYC).", "the phases relaxed again in PBEsol, in our DFT code, with steps from PET-MAD (96 atoms): 39 s on 8 vCPUs (AMD EPYC).", "PBEsol relaxations and responses to fields and strains, for 1 phase, in our DFT code (96 atoms): 499 s on 16 vCPUs (AMD EPYC).", "the phases relaxed again in LDA, in our DFT code, with steps from PET-MAD (96 atoms): 69 s on 8 vCPUs (AMD EPYC).", "LDA relaxations and responses to fields and strains, for 1 phase, in our DFT code (96 atoms): 271 s on 16 vCPUs (AMD EPYC).", "HSE06 relaxations and responses to fields and strains, for 1 phase, in our DFT code (96 atoms): 163 s on one H200."]}